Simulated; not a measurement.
{"formula": "Na4Sc3UTe8", "space_group": "R-3m", "property": "a calculation that gave no result", "of": {"calculation": "an absorption spectrum", "settings": {"gap": "HSE06", "wavelength": 589, "thickness": 500}}, "method": {"name": "an absorption spectrum, for the crystal as relaxed in r²SCAN+rVV10", "program": "dft"}, "notes": ["The remaining notes are on the crystal's structure and ground state.", "A partly filled 5f shell has several states in r²SCAN, and a calculation can end in one that is up to 0.1 eV per atom above the lowest, with another gap and another ranking of the magnetic orders.", "The ground state's moments on uranium are the spins alone, without the orbital moments that spin–orbit coupling brings. The real moments on uranium, and their order, may be quite different, or they may vanish.", "The ground state's band edges weren't searched for again with spin–orbit coupling, so its gap with that may be too wide. The ground state's two gaps alone don't show whether spin–orbit coupling has inverted the bands.", "With spin–orbit coupling a gap in r²SCAN+rVV10 is usually too narrow, unless the bands are inverted, so it needn't be nearer the real one than the gap without.", "r²SCAN+rVV10 can choose the wrong magnetic order, or give one to a crystal that really has none."], "caution": "The crystal's structure or ground state is in some doubt; see the notes after the results.", "structure": {"cell": {"a": 8.588, "c": 22.236}, "sites": [["Na", "3a", 0, 0, 0], ["Na", "9e", 0.5, 0, 0], ["Sc", "9d", 0.5, 0, 0.5], ["U", "3b", 0, 0, 0.5], ["Te", "6c", 0, 0, 0.2403], ["Te", "18h", 0.1589, 0.8411, 0.09]], "relaxed_in": "r²SCAN+rVV10", "starting_structure": "a calculated one from the Alexandria database"}, "ground_state": {"method": "r²SCAN+rVV10", "program": "dft", "energy_above_hull_meV_per_atom": 14, "magnetic_order": "antiferromagnetic", "kind_of_order_is_decided_in_this_method": false}, "notes_on_the_results": {"notes": ["It was stopped before it finished.", "The remaining notes are on the crystal's structure and ground state.", "In r²SCAN+rVV10, a gap as narrow as this crystal's is often half the real one, or less."]}, "run_times": {"this_calculation": ["r²SCAN+rVV10 single point with independent-particle optics, unfinished (32 atoms, 256 k-points, 220 empty bands, spin-polarised): 5.0 h on 32 vCPUs (Intel Xeon)."]}}